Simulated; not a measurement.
{"formula": "TlSbP2S6", "space_group": "P2_1", "property": "point defect", "of": {"defect": "Cl on S's site", "site": ["S", "2a", 0.3309, 0.4247, 0.0003]}, "method": {"name": "r²SCAN+rVV10 supercell at one k-point, searched from several starting structures in PBEsol, corrected for its size, and set against HSE06's band edges", "program": "VASP 6.6.1, with our DFT code for the band edges and the permittivity, and pydefect 0.10.1 for the correction"}, "notes": ["Only the nearest neighbours are listed, so longer bonds may be left out. In such a compound of Tl, HSE06's gap may be too wide as well as too narrow, and the levels' depths err with it. The edges' error also passes into the formation energies of charged states, and of those with a shallow or localised carrier.", "The remaining notes are on the crystal's structure and ground state.", "The gap in r²SCAN+rVV10 is typically 20 to 30% too narrow, by our tests."], "structure": {"cell": {"a": 6.592, "b": 7.667, "c": 9.597, "beta": 91.13}, "sites": [["Tl", "2a", 0.1898, 0, 0.006], ["Sb", "2a", 0.3159, 0.7119, 0.4834], ["P", "2a", 0.1939, 0.2917, 0.3259], ["P", "2a", 0.3002, 0.5106, 0.1916], ["S", "2a", 0.0707, 0.7062, 0.7529], ["S", "2a", 0.0897, 0.6964, 0.2291], ["S", "2a", 0.1683, 0.4069, 0.5206], ["S", "2a", 0.3309, 0.4247, 0.0003], ["S", "2a", 0.4123, 0.1014, 0.3245], ["S", "2a", 0.441, 0.0863, 0.6991]], "relaxed_in": "r²SCAN+rVV10", "starting_structure": "a calculated one from the Materials Project"}, "values": {"host_band_gap_eV": 2.63, "stable_charges": [1, -1], "transition_levels": [{"charges": "+1/-1", "above_valence_band_eV": 1.51, "below_conduction_band_eV": 1.12}], "formation_energy_with_fermi_level_at_valence_band_top_eV": {"+1": -0.64, "-1": 2.38}, "formation_energy_with_fermi_level_in_mid_gap_eV": 0.67, "growth_for_these_energies": {"favours_the_defect": "most", "chemical_potentials_from_elements_at_0_K_eV": {"Cl": -1.27, "S": -0.33}, "in_equilibrium_with": ["solid PS (structure by analogy)", "solid SbCl₃ from the Materials Project", "solid Tl₂SbCl₅ (structure by analogy)"]}}, "ground_state": {"method": "r²SCAN+rVV10", "program": "our DFT code", "energy_above_hull_meV_per_atom": 0, "magnetic_order": "none"}, "notes_on_the_results": {"notes": ["Charges from +3 to −1 were calculated, in a supercell of 60 atoms whose images lie 10.1 Å apart. There, at one mean-value k-point, away from Γ, VASP relaxed 18 defect structures with PBEsol, and then, with r²SCAN+rVV10, the best at each charge that the defect held. A relaxation stops, often at its first step in the second functional, once it is predicted to gain under 4 meV more in the first or 8 meV in the second, and that gain is counted. One that runs out of steps may have up to 50 meV left. The size correction (after Kumagai and Oba) uses a static permittivity of 13 to 24 by axis. Of three sites it is on the one that is lowest at a charge of +1, by 0.02 and 0.35 eV in PBEsol. Its other charges were started only there, and on another site its levels may differ. Of the six sites that S has, only three were calculated.", "Aligned by the mean electrostatic potential, HSE06's valence-band top lies 0.26 eV below r²SCAN+rVV10's, and its conduction-band bottom 0.22 eV above r²SCAN+rVV10's, whose gap is 2.15 eV with the supercell's settings. These values leave out spin–orbit coupling, which narrows the ground state's gap by 0.06 eV. Unless it is said below, a deep level stays put while those edges move, so its depth changes by that edge's shift.", "The level (+1/−1) takes more than one electron at once (negative U), and there the charge 0 lies 0.30 eV higher with its electron self-trapped (and its self-interaction taken out).", "At a charge of +1, it has 1 P at 2.05 Å, where S had 1 P at 1.96 Å. At a charge of −1, it has 3 Tl at 3.04 to 3.15 Å, 1 P at 3.07 Å and 4 S at 3.17 to 3.52 Å, where S had 1 P at 1.96 Å and 1 Tl at 3.21 Å, and lies 1.0 Å off the site.", "The following capture's numbers are only for information, and aren't settled, since one of its two states is never stable. At a charge of 0 the defect can capture a hole from the valence-band top, which frees 1.81 eV. The atoms then move, by 5.8 amu^½ Å in mass-weighted distance, and give 1.18 eV to phonons, so the emission peaks at 0.63 eV. Of that relaxation, 0.13 eV is the correction for the cell's size, mostly for the ions' polarisation beyond it. The motion and its forces are only those within the cell. By the forces that set off that motion, the phonons' mean energy is 21 meV, and so the Huang–Rhys factor is 57. That makes the band 0.37 eV wide at half its height in the cold, and 0.60 eV at 300 K. The two states' parabolas cross 0.08 eV up, which is the classical barrier to capture without light. Any error in HSE06's gap passes into these energies. This capture is at the level (+1/0), 1.81 eV above the valence-band top and 0.82 eV below the conduction-band bottom. That isn't among the levels above, since the state at a charge of 0 misses being stable by 0.30 eV where it comes nearest. In that state the electron traps itself. 27% of its orbital is on one Cl, with 27% on one P and 23% in all on two S nearby. The Cl's bond to P, of 2.05 Å, lengthens by 0.45 Å. Another bond of 2.77 Å, between one S and one Sb, shortens by 0.18 Å.", "With the Fermi level at the valence-band top, the formation energy is 1.17 eV at a charge of 0. By these runs that charge is never stable.", "Cl₂ is taken as no richer than at 1000 K and 1 bar, and all else is at 0 K. With the Fermi level less than 0.64 eV above the valence-band top, or less than 0.25 eV below the conduction-band bottom, its energy is below zero, so it would form until it had pushed the Fermi level back."], "on_the_method": {"known_error": "Twenty donors' levels were 0.15 eV from measured ones on average, but the seven deeper than 0.1 eV were 0.4 off and the worst 1.4; formation energies were 0.5 eV off for Schottky and Frenkel pairs, nearly all in halides, and a like calculation of neutral oxygen vacancies was 0.8 eV off."}}, "run_times": {"this_property": ["Our DFT code, r²SCAN single point (20 atoms, 24 k-points): 18 s on 4 vCPUs (AMD EPYC).", "Our DFT code, r²SCAN single point (20 atoms, 80 k-points): 13 s on 16 vCPUs (AMD EPYC).", "Our DFT code, r²SCAN single point with band energies, 3 runs (20 atoms, 24 k-points): from 12 s (bands at 20 k-points) to 23 s (bands at 74 k-points) on 16 vCPUs (AMD EPYC), summing to 51 s.", "Our DFT code, HSE06 single point with band energies (20 atoms, 24 k-points, bands at 3 k-points): 1.8 min on 32 vCPUs (Intel Xeon).", "Our DFT code, r²SCAN single point with band energies (20 atoms, 36 k-points, bands at 4 k-points): 36 s on 4 vCPUs (Intel Xeon).", "Our DFT code, r²SCAN DFPT Γ-point phonons, permittivity and Born charges with their ground state (20 atoms, 36 k-points, further k-points of its own for the field's response): 67 s on 16 vCPUs (AMD EPYC).", "pydefect, finite-size charge corrections, 36 runs: 1 to 3 s each on 4 vCPUs (AMD EPYC), summing to 77 s.", "Its runs, timed or not, include those on the perfect crystal, and any on an element, but not those behind its hull of competing phases."]}}